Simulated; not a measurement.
{"film": "CuAl", "face": "η₂-CuAl(001)", "precursor": "Cu(hfac)2", "co_reactants": ["Al(C2H5)3"], "abbreviations": {"Hhfac": "hexafluoroacetylacetone (enol), C5H2O2F6", "hfac": "hexafluoroacetylacetonate, C5HO2F6"}, "about": "A calculated cycle of thermal atomic layer deposition (ALD), in growth on one face of the film itself, so it says nothing of nucleation on another material. Its values are calculated, and use a measurement only where they say so. The precursor and the process may never have been tried, and volatility wasn't calculated. * marks an adsorbed species, (g) a gas and (s) a solid. Formulas show which atoms are joined, and no multiple bonds.", "caveat": "In rev-vdW-DF2's tests of this slab with Cl, CO and an adatom, a finer k-mesh than the energies' moved an energy of adsorption by up to 0.02 eV (1.6%), a wider cell (where the site was the same) by 0.01 eV (1.1%), and more held layers by 0.05 eV (3.6%), where the percentages are of those energies' mean size. The film is taken to be this form of the crystal, though it may grow in another, or be amorphous.", "series": ["Thermal ALD on η₂-CuAl(001) with Al(C2H5)3, in which the metal's precursor changes", "Thermal ALD on η₂-CuAl(001) from Cu(hfac)2, in which the co-reactant changes", "Thermal ALD from Cu(hfac)2 and Al(C2H5)3, in which the film or its face changes"], "conditions": "Cu(hfac)2 at 10 Pa for 2 s, then Al(C2H5)3 at 100 Pa for 10 s, each followed by 5 s in vacuum. Single Al(C2H5)3 units are in equilibrium with larger molecules, which are taken to land as such units with no barrier.", "method": {"slab": "The slab was cut from the crystal at rev-vdW-DF2's lattice (a = 12.064, b = 4.085, c = 6.914 Å), and is 11.3 Å thick, with its lowest 70% of atoms held and Al and Cu outermost. That cell is monoclinic, with β = 124.9°. In rev-vdW-DF2 it had the lowest surface energy of 43 endings of 6 low-index faces that aren't polar, each in its smallest cell, at chemical potentials midway between those of the film's equilibria with its two neighbouring solids.", "dft": "Plane-wave PAW DFT in our DFT code. Each adsorbed fragment and each step was calculated alone on a slab about 11 to 14 Å wide. Learned potentials proposed poses and paths, and rev-vdW-DF2 gave the structures and the adsorbates' harmonic vibrations. r²SCAN+rVV10, optB88-vdW and RPBE are single points on those. optB88-vdW is close kin to rev-vdW-DF2, so their agreement shows little. RPBE has no dispersion, and can leave a molecule unbound on those structures, which acts as a false barrier to its landing, so its kinetics means little for bulky precursors.", "network": "The steps were listed by rule: the loss of each ligand, the scissions of small fragments, chosen transfers of H and of ligands, and the ways to volatile products. A step outside that list may be faster. A metal complex or silane that any of our cycles doses is taken only in the pose in which it lands, even where a step makes it on the face. Some have a form that is lower by 0.2 to about 2 eV, so such a step can be far too slow. A larger ligand breaks down only by the one or two routes that a rough search with the learned potential PET-MAD found easiest, and takes H in one order. That choice matters: for one Ru precursor, adding other cycles' carbon fragments cut the growth 7 to 600 times, and the precursor's own deposition thousands of times. The co-reactant by itself runs on all this cycle's steps, which depend on the precursor's ligands, so its own deposit, and whether growth counts as self-limited, can differ greatly between cycles on one face.", "rates": "Harmonic transition-state theory, on the adsorbates' own modes less a saddle's lowest, with those under 50 cm⁻¹ raised to that, and ideal gases with their full entropy. There's no tunnelling, and equivalent paths count once. Diffusion and a molecule's landing in its adsorbed state are assumed to have no barrier. An atom joins or leaves a solid, with no barrier, as a bare adatom. On a flat face a lone one usually lies well above the solid, so the last ligand may leave more easily at a real step or island. A metal atom can also do so with one of the face's O, as at a kink, and in a further run with one halogen. Either can give etching, which may or may not be real. Where DFT's layers of a compound film's own elements, or of Al or Zn, gather into islands, atoms also pass straight between those and the solids, which can speed etching as well as growth, though a step's values are a lone adatom's. Other atoms first have to leave theirs.", "simulation": "Our own mean-field rate equations, with 15 sites a nm² and nothing fitted to measurements, ran from the clean face for up to 100 cycles. Residues can go on building up for thousands, so even a growth that isn't marked as still changing may later fall, or stop. By-products never return, one with a metal, Si or B but no C or H leaves no faster than its vapour pressure in that functional allows (where it isn't also a reactant, and the calculated solids and 100 Pa of O2 can make it up; RPBE's is often many powers of ten above the others', and can give false etching), and the face keeps its structure. In a cycle, residues stay on top and block the face, and a solid that their chemical potentials favour is only noted. The precursor was also run by itself, on the steps that all its cycles on this face share, and once more with its metal's carbides, nitrides, oxides and phosphides free to grow and one atomic layer of the film within reach. Any carbon of its own can also become graphite, with no barrier, in a third such run, and in no other. In those three its own O, and its N except on a nitride, are crowded as its other fragments are. No other solid has a surface of its own, so the model can miss the growth of an oxide that ends a real window. The cycles ended sooner only where they repeated exactly, or were very slow to integrate. Any others are marked as still changing if their deposit varied by over 5% plus 0.005 atoms a nm² in the last 30, unless they swing. A swing's mean can depend on the time steps. The metal and each calculated compound of the film's two elements can grow, with no barrier to nucleation or to mixing, though a bare metal atom reaches a compound only through its pure solid, and one atomic layer of the earlier film can react in each cycle, or in the whole of a reactant's run by itself. Many windows rest on that depth. Bare foreign adatoms that are under 1e-20 a site name no solid, unless the face also holds islands of them, or bare carbon chains.", "crowding": "A fragment's binding weakens as in DFT's layers of it, or of one with the same two or more atoms other than H, and steeply beyond the densest, which a small cell can make too sharp for a large ligand. Any other, and NH3, is raised by the layer's spreading pressure times its van der Waals footprint, and if it's volatile by at most its binding. Any attraction in DFT's layers is left out, unless single atoms gather into islands. A gas with a calculated vapour pressure counts as volatile above 1e-4 Pa, a sharp switch that can itself start or stop the growth. Only this cycle's own layers lend their curves, so another cycle on this face may crowd the same fragment differently. A molecule that may lie on top of the layer takes almost no room, so one that evaporates slowly can pile up past a layer. A metal complex's saddle is raised as its reactants are, and any other by the mean of its two sides. There are no hydrogen bonds between unlike species, so NH3 and H2O are hindered too much. In 5678 of our rev-vdW-DF2 calculations of a fragment or a saddle in a layer of another, made after this rule was chosen, the mean rise was 0.52 eV, and 0.80 eV by this rule, whose mean error was 0.50 eV (77% of the rises' mean size). 40% of those layers were of O, CO, Cl or F, and 75% on pure metals. A full layer can jam, since a step's products need their whole size in it, which can give a false lack of growth. Growth can be very sensitive to those sizes: making one residue 7% smaller cut one cycle's a hundredfold, and giving fragments that differ only in H their own sizes, in place of one, moved some onsets by over 200 K, in several functionals alike. The model also assumes that H crowds only H, that bare metal atoms crowd only each other, that a co-reactant's own O, N, halogen, Si, B, Al or Zn species crowd only each other (but for O beside a halide or oxide precursor), and that all the rest crowd each other. In DFT's layers those groups do crowd each other. The assumption stands in for a real layer's defects and for reactions on top of it, so the groups' amounts can add up to more than a real face holds. One further run has a single group. Where a layer was calculated in two cells, and its lone fragment binds more strongly in the wider one than in the narrower, that gain is left out, as is any smaller repulsion."}, "checks_against_measurements": ["This model missed our pass mark against published processes (70% of each outcome right, and temperatures within 50 K, better than guessing their median and 75% in order). So did an earlier version, whose cases guided its changes. It ran at its own doses, on flat faces, and is fitted to no case, but wasn't built blind to any. Growth counted, self-limited or not, at any temperature that the paper tried, unless one foreign solid stayed favoured. The figures are rev-vdW-DF2's. Its new cases are too few for a pass. Of 6 processes that grew the metal, it grew it in 3, but all of those are just old cases with one more dose. In 6 that grew an oxide or a nitride, it grew no metal, but nothing else either. For 7 precursors, its temperatures of decomposition were a mean 219 K from the published ones (42% of the absolute temperature; +162 K with its sign), or 120 K (23%; +40 K) if their carbon can become graphite, against 85 K for guessing their median. Many of the published ones are only upper bounds, and one is disputed. On the old cases, which are no test of the changes, it grew the metal in 19 of the 24 that did (RPBE in 4, and rev-vdW-DF2 in 2 if every adsorbate crowds every other), and wrongly in 3 of the 11 that didn't. It was off by 78 K (16%; +58 K) in 18 lowest reported temperatures of growth, against 47 K for guessing, and by 267 K (50%; +255 K) in 8 of decomposition, or 126 K (24%; +37 K) with graphite, against 86 K. Temperatures outside 50 to 650 °C count as those ends, and without graphite 9 of the 15 precursors didn't decompose below 650 °C. Most of the processes that grew the metal burn the ligands of Ru, Rh or Ir, and none confirms the model's growth from a chloride, or of a silicide or an aluminide.", "The model also missed our pass mark on published processes for Co, Cu, Ni, Pt, W and four nitrides, with no silicide or aluminide among them. They were listed beforehand, but the model was then changed after runs on closely related cycles, and a few weren't calculated. In rev-vdW-DF2 it grew the metal in 13 of 15 that did (7 if every adsorbate crowds every other, and 4 in RPBE), though two of those were only a Cu precursor's own decomposition. The count stayed at 13 until more of nitrogen's steps were added, which made it 14, but that came after these results had been seen, so the gain is no test. It grew the metal in just 2 of 12 more that had been set aside as poorer tests. It grew a conducting nitride in 2 of 10 that did, and only from 450 °C. Of 28 that gave an oxide, another nitride or nothing, it wrongly grew the conductor in 11 (4 with that crowding), and nothing in 14. With O₂ or O₃ as the only co-reactant, all 12 processes of Co, Cu, Ni and W really gave oxides, but it gave the metal in 7. It was off by a mean 122 K (23% of the absolute temperature; +89 K with its sign) in 11 lowest reported temperatures of growth, most of all on the nitrides, against 79 K for guessing their median. In 11 temperatures of decomposition, many only bounds and none on Cu or Ni, it was off by 264 K (51%; +264 K), or 135 K (26%; +84 K) with graphite, against 66 K. Those figures count as 650 °C the 2 that didn't grow below that, and the 7 that didn't decompose (1 with graphite).", "Against the tabulated enthalpies of 26 whole reactions of 12 precursors (halides, carbonyls and RuO₄), for each molecule of precursor, the mean absolute error was 1.57 eV (47% of the mean size) in rev-vdW-DF2, 1.59 (47%) in r²SCAN+rVV10, 1.94 (57%) in optB88-vdW and 1.76 (52%) in RPBE. Every one was too far uphill in every method, so the methods' spread doesn't show this error. VASP repeated three of them in all but RPBE, and was a further 0.05 to 0.36 eV uphill (2% to 13% of the error). In rev-vdW-DF2, 93 differences between them of over 0.3 eV (5.1 on average) were 15% off, and 95% had the right sign. So rev-vdW-DF2 missed our pass mark (0.5 eV and 15%). For 3 that burn two precursors' ligands, the mean absolute error was 5.53 eV (8.9% of the mean size) in rev-vdW-DF2, 4.46 (7.1%) in r²SCAN+rVV10, 5.67 (9.1%) in optB88-vdW and 4.88 (7.8%) in RPBE. So rev-vdW-DF2 missed our pass mark (the same).", "Against 15 barriers of small molecules on Ru, Rh, Ir and NiAl, derived from measurements (three are those of functionals that match molecular beams, one of them RPBE), the mean absolute error was 0.41 eV (46% of the mean size) in rev-vdW-DF2, 0.50 (55%) in r²SCAN+rVV10, 0.35 (39%) in optB88-vdW and 0.16 (18%) in RPBE. On average rev-vdW-DF2 put the 7 from the gas 0.56 eV (77%) too low, the 5 splittings on the surface 0.29 eV (31%) too low and the 3 recombinations 0.28 eV (22%) too high. In rev-vdW-DF2, 29 differences between them of over 0.2 eV (0.87 on average) were 58% off, and 86% had the right sign. So rev-vdW-DF2 missed our pass mark (0.2 eV and 25%, with differences under 50% off and 85% right in sign). RPBE met it. Trends between faces are barely tested. No measured case had a halogen, a precursor or a large ligand, or was on Mo or a silicide.", "Against 9 binding energies of H, O and small molecules on Ru, Rh and Ir, derived from measurements, the mean absolute error was 0.33 eV (29% of the mean size) in rev-vdW-DF2, 0.49 (43%) in r²SCAN+rVV10, 0.33 (29%) in optB88-vdW and 0.29 (25%) in RPBE. In rev-vdW-DF2, all of them were too strong. RPBE's error is mostly that of NH₃ and two alkanes, which it binds too weakly or not at all. In rev-vdW-DF2, 7 differences between them of over 0.2 eV (0.61 on average) were 25% off, and 100% had the right sign. So rev-vdW-DF2 missed our pass mark (0.2 eV and 25%, with differences under 50% off and 85% right in sign). Trends between faces are barely tested. No measured case had a halogen, a precursor or a large ligand, or was on Mo or a compound."], "this_network": {"fragments": 81, "steps": {"with a saddle": 104, "with no saddle on their lowest proposed path": 2, "with an estimated top": 5, "dropped, since a fragment of theirs falls apart by itself": 1}, "layers": 15}, "how_steps_are_given": "Each functional's list is the reaction energy and the barrier (electronic, in eV), and log10 of the rate constant per second at 200, 300 and 400 °C. All are for the bare face, and count from reactants that lie apart, so crowding changes them. A rate is the constant times each reactant's coverage, and a landing's is for one site at its dose's pressure. The bonds and the prefactor are rev-vdW-DF2's, and the prefactor goes with the electronic barrier at 300 °C. The lists of fastest steps rank only scissions, chosen transfers and desorption, and not additions or most other reverse steps, which may be faster.", "cycle": {"simulation": "rev-vdW-DF2's at 400 °C", "outcome": "no growth of CuAl, with solid Al2O3 favoured; the co-reactant by itself, from the clean face, goes on depositing its own metal", "route": "A closed route for one unit of film, which doesn't run at any useful rate. It's pieced together from the commonest steps in any of that simulation's cycles, with a preference for taking up a co-reactant and for ordinary by-products.", "net": {"reaction": "Cu(hfac)2(g) + 3 Al(C2H5)3(g) → CuAl(s) + 2 Al(C2H5)2(hfac)(g) + 5 C2H4(g) + 5/2 H2(g)", "electronic energy, and free energy at 200, 300 and 400 °C with each gas at 1 bar, in eV": {"rev-vdW-DF2": [-1.0, -4.82, -5.49, -6.14], "r²SCAN+rVV10": [-0.5, -4.32, -4.99, -5.64], "optB88-vdW": [-1.03, -4.85, -5.51, -6.17], "RPBE": [-0.86, -4.69, -5.35, -6.01]}, "agreement": "The functionals agree on the sign at 300 °C, where they differ by up to 0.52 eV, or 10% of its mean size.", "by_other_methods": {"about": "Enthalpy at 298 K, partly from measurement. The gases and the solid's free atoms are in each method, in Gaussians, with rev-vdW-DF2's vibrations. The atoms condense by their elements' measured enthalpies of sublimation (CRC Handbook, 2000), and a compound forms from its elements in rev-vdW-DF2. It has no spin–orbit coupling, whose lowering of a heavy atom would put deposition further downhill. No rate or simulation uses it. Against the tabulated enthalpies of 12 reductions of gaseous halides and oxides by H₂, the mean absolute error was 0.46 eV (20% of the mean size) in ωB97M-V, 0.55 (23%) in ωB97M(2) and 0.35 (15%) in CCSD(T). So ωB97M-V missed our pass mark (0.5 eV and 15%). On the 26 reactions by which the slabs' methods were checked, the mean absolute error was 0.72 eV (21% of the mean size) in ωB97M-V, 0.85 (25%) in ωB97M(2) and 0.32 (9.4%) in CCSD(T). On the 3 that burn ligands, the mean absolute error was 1.68 eV (2.7% of the mean size) in ωB97M-V, 1.68 (2.7%) in ωB97M(2) and 0.32 (2.1%) in CCSD(T) (on the 1 that gave a value). No scored case had Rh or Ir.", "enthalpy_at_25_°C_eV": {"ωB97M-V": -1.17, "ωB97M(2)": -1.25}}}, "doses": [{"dose": "Cu(hfac)2", "sum": "Cu(hfac)2(g) + 5/2 Al(C2H5)2* → 1/10 Cu9Al4(s) + 1/10 CuAl(s) + 2 Al(hfac)* + 5 C2H4(g) + 5/2 H2(g)", "steps": [{"step": "Cu(hfac)2(g) → Cu(hfac)2*", "rev-vdW-DF2": [-5.24, 0.0, 3.6, 3.5, 3.5], "r²SCAN+rVV10": [-5.44, 0.0, 3.6, 3.5, 3.5], "optB88-vdW": [-5.73, 0.0, 3.6, 3.5, 3.5], "RPBE": [-2.63, 0.0, 3.6, 3.5, 3.5]}, {"step": "Cu(hfac)2* → Cu(hfac)* + hfac*", "rev-vdW-DF2": [-1.48, 0.28, 9.8, 10.3, 10.7], "r²SCAN+rVV10": [-1.35, 0.53, 7.2, 8.2, 8.9], "optB88-vdW": [-1.54, 0.2, 10.7, 11.1, 11.3], "RPBE": [-1.23, 0.13, 11.5, 11.7, 11.9], "bonds_at_the_saddle": "Cu–O 3.65 Å", "log10_prefactor": 12.8}, {"step": "Cu(hfac)* → Cu* + hfac*", "rev-vdW-DF2": [0.12, 0.83, 4.0, 5.5, 6.6], "r²SCAN+rVV10": [0.44, 1.15, 0.6, 2.8, 4.3], "optB88-vdW": [0.05, 0.77, 4.7, 6.1, 7.1], "RPBE": [0.01, 0.69, 5.6, 6.8, 7.7], "bonds_at_the_saddle": "Cu–O 3.54 Å", "log10_prefactor": 12.9}, {"step": "Al(C2H5)2* → Al(C2H5)* + C2H5*", "times": "5/2", "rev-vdW-DF2": [-0.25, 0.32, 9.6, 10.2, 10.6], "r²SCAN+rVV10": [-0.01, 0.45, 8.2, 9.1, 9.6], "optB88-vdW": [-0.35, 0.26, 10.2, 10.7, 11.0], "RPBE": [-0.43, 0.31, 9.7, 10.3, 10.7], "bonds_at_the_saddle": "Al–C 3.46 Å", "log10_prefactor": 13.0}, {"step": "Al(C2H5)* → Al* + C2H5*", "times": "5/2", "rev-vdW-DF2": [-0.22, 0.32, 8.7, 9.3, 9.7], "r²SCAN+rVV10": [-0.18, 0.36, 8.3, 8.9, 9.4], "optB88-vdW": [-0.24, 0.32, 8.8, 9.3, 9.7], "RPBE": [0.0, 0.64, 5.4, 6.5, 7.3], "bonds_at_the_saddle": "Al–C 3.22 Å", "log10_prefactor": 12.1}, {"step": "Al* + hfac* → Al(hfac)*", "times": "2", "rev-vdW-DF2": [-0.4, 2.2, 4.1, 5.4], "r²SCAN+rVV10": [-0.58, 1.03, 2.1, 4.0, 5.3], "optB88-vdW": [-0.32, 1.1, 1.4, 3.4, 4.8], "RPBE": [-0.17, 1.23, 0.0, 2.2, 3.8], "bonds_at_the_saddle": "Al–O 3.64 Å", "log10_prefactor": 13.1}, {"step": "C2H5* → C2H4* + H*", "times": "5", "rev-vdW-DF2": [0.14, 1.32, -0.4, 1.8, 3.3], "r²SCAN+rVV10": [0.28, 1.39, -1.2, 1.1, 2.7], "optB88-vdW": [0.04, 1.36, -0.9, 1.4, 3.0], "RPBE": [0.29, 1.49, -2.2, 0.2, 2.0], "bonds_at_the_saddle": "C–H 1.64 Å", "log10_prefactor": 13.3}, {"step": "C2H4* → C2H4(g)", "times": "5", "rev-vdW-DF2": [1.38, 1.38, 2.6, 5.0, 6.7], "r²SCAN+rVV10": [1.38, 1.38, 2.6, 5.1, 6.8], "optB88-vdW": [1.48, 1.48, 1.5, 4.2, 6.0], "RPBE": [0.81, 0.81, 8.6, 10.0, 11.0], "log10_prefactor": 17.2}, {"step": "2 H* → H2*", "times": "5/2", "rev-vdW-DF2": [0.36, 0.85, 4.6, 6.1, 7.2], "r²SCAN+rVV10": [0.34, 0.98, 3.3, 5.0, 6.2], "optB88-vdW": [0.46, 0.93, 3.8, 5.4, 6.6], "RPBE": [0.26, 0.89, 4.3, 5.8, 6.9], "bonds_at_the_saddle": "H–H 0.97 Å", "log10_prefactor": 13.6}, {"step": "H2* → H2(g)", "times": "5/2", "rev-vdW-DF2": [0.05, 0.05, 12.0, 12.0, 11.9], "r²SCAN+rVV10": [0.05, 0.05, 12.1, 12.0, 11.9], "optB88-vdW": [0.06, 0.06, 11.9, 11.9, 11.8], "RPBE": [-0.01, 0.0, 12.7, 12.5, 12.4], "log10_prefactor": 12.4}, {"step": "Cu* → Cu(s)", "reaction_energy_eV": {"rev-vdW-DF2": -0.56, "r²SCAN+rVV10": -0.84, "optB88-vdW": -0.5, "RPBE": -0.47}}, {"step": "4 Cu(s) + Al* → Cu4Al(s)", "times": "1/4", "reaction_energy_eV": {"rev-vdW-DF2": -0.73, "r²SCAN+rVV10": -0.99, "optB88-vdW": -0.61, "RPBE": -0.83}}, {"step": "9/7 Cu4Al(s) + Al* → 4/7 Cu9Al4(s)", "times": "0.175", "reaction_energy_eV": {"rev-vdW-DF2": -0.99, "r²SCAN+rVV10": -1.3, "optB88-vdW": -0.81, "RPBE": -1.01}}, {"step": "1/3 Cu4Al(s) + Al* → 4/3 CuAl(s)", "times": "0.075", "reaction_energy_eV": {"rev-vdW-DF2": -0.55, "r²SCAN+rVV10": -0.81, "optB88-vdW": -0.44, "RPBE": -0.59}}]}, {"dose": "Al(C2H5)3", "sum": "1/10 Cu9Al4(s) + 2 Al(hfac)* + 3 Al(C2H5)3(g) → 9/10 CuAl(s) + 2 Al(C2H5)2(hfac)(g) + 5/2 Al(C2H5)2*", "steps": [{"step": "Al(C2H5)3(g) → Al(C2H5)3*", "times": "3", "rev-vdW-DF2": [-1.5, 0.0, 4.9, 4.8, 4.8], "r²SCAN+rVV10": [-1.74, 0.0, 4.9, 4.8, 4.8], "optB88-vdW": [-1.55, 0.0, 4.9, 4.8, 4.8], "RPBE": [-0.22, 0.0, 1.0, 0.8, 0.6]}, {"step": "Al(C2H5)3* → Al(C2H5)2* + C2H5*", "times": "3", "rev-vdW-DF2": [-0.4, 0.02, 11.9, 11.9, 12.0], "r²SCAN+rVV10": [-0.27, 0.05, 11.6, 11.7, 11.8], "optB88-vdW": [-0.42, 0.02, 11.9, 12.0, 12.0], "RPBE": [-0.47, 0.0, 12.3, 12.3, 12.3], "bonds_at_the_saddle": "Al–C 2.71 Å", "log10_prefactor": 12.2}, {"step": "Al(C2H5)2* → Al(C2H5)* + C2H5*", "times": "1/2", "values": "as above"}, {"step": "Al(C2H5)* → Al* + C2H5*", "times": "1/2", "values": "as above"}, {"step": "Al(hfac)* + C2H5* → Al(C2H5)(hfac)*", "times": "2", "rev-vdW-DF2": [-0.56, 1.4, 3.3, 4.6], "r²SCAN+rVV10": [-0.78, 0.89, 2.8, 4.5, 5.6], "optB88-vdW": [-0.57, 1.05, 1.2, 3.1, 4.4], "RPBE": [-0.66, 1.06, 1.0, 2.9, 4.3], "bonds_at_the_saddle": "Al–C 2.26 Å", "log10_prefactor": 12.3}, {"step": "Al(C2H5)(hfac)* + C2H5* → Al(C2H5)2(hfac)*", "times": "2", "rev-vdW-DF2": [0.71, 1.24, -1.7, 0.6, 2.2], "r²SCAN+rVV10": [0.69, 1.13, -0.5, 1.6, 3.1], "optB88-vdW": [0.7, 1.31, -2.4, 0.0, 1.7], "RPBE": [0.82, 1.55, -5.0, -2.1, -0.1], "bonds_at_the_saddle": "Al–C 2.15 Å", "log10_prefactor": 11.5}, {"step": "Al(C2H5)2(hfac)* → Al(C2H5)2(hfac)(g)", "times": "2", "rev-vdW-DF2": [2.87, 2.87, -10.0, -4.7, -1.1], "r²SCAN+rVV10": [3.13, 3.13, -12.7, -7.0, -3.0], "optB88-vdW": [3.16, 3.16, -13.1, -7.3, -3.3], "RPBE": [0.69, 0.69, 13.0, 13.1, 13.1], "log10_prefactor": 20.5}, {"step": "1/5 Cu9Al4(s) + Al* → 9/5 CuAl(s)", "times": "1/2", "reaction_energy_eV": {"rev-vdW-DF2": -0.4, "r²SCAN+rVV10": -0.63, "optB88-vdW": -0.31, "RPBE": -0.45}}]}]}, "competing_reactions": {"fastest_steps_of_each_reactant_and_ligand": {"Cu(hfac)2*": [{"step": "Cu(hfac)2* → Cu(CF2C(O)CHC(CF3)O)(hfac)* + F*, with no saddle by assumption", "note": "Many starts of Cu(hfac)2* fell apart as they relaxed on the learned potential PET-MAD, so the simulation lets it split and rejoin with no saddle, beside any path that has one. DFT didn't test that.", "reaction_energy_eV": {"rev-vdW-DF2": -2.26, "r²SCAN+rVV10": -2.28, "optB88-vdW": -2.41, "RPBE": -2.24}}, {"step": "Cu(hfac)2* → Cu(hfac)* + hfac*", "values": "as above"}, {"step": "Cu(hfac)2* → Cu(CF3C(O)CC(CF3)O)(hfac)* + H*", "note": "Its top isn't a converged saddle, but is held where a learned potential's was. In DFT further bonds parted beyond its top.", "rev-vdW-DF2": [-0.17, 3.9, 5.5, 6.7], "r²SCAN+rVV10": [-0.08, 1.22, 2.4, 4.2, 5.6], "optB88-vdW": [-0.26, 1.12, 3.4, 5.1, 6.3], "RPBE": [0.01, 1.41, 0.3, 2.5, 4.1], "log10_prefactor": 14.9}, {"step": "Cu(hfac)2* → Cu(hfac)2(g)", "rev-vdW-DF2": [5.24, 5.24, -36.1, -26.5, -19.7], "r²SCAN+rVV10": [5.44, 5.44, -38.3, -28.3, -21.2], "optB88-vdW": [5.73, 5.73, -41.3, -30.7, -23.4], "RPBE": [2.63, 2.63, -8.3, -3.5, -0.2], "log10_prefactor": 19.6}], "Al(C2H5)3*": [{"step": "Al(C2H5)3* → Al(C2H5)2* + C2H5*", "values": "as above"}, {"step": "Al(C2H5)3* → Al(C2H5)3(g)", "rev-vdW-DF2": [1.5, 1.5, 3.3, 5.9, 7.7], "r²SCAN+rVV10": [1.74, 1.74, 0.7, 3.8, 5.9], "optB88-vdW": [1.55, 1.55, 2.7, 5.4, 7.3], "RPBE": [0.22, 0.22, 13.0, 13.1, 13.1], "log10_prefactor": 19.1}], "hfac*": [{"step": "hfac* → CF2C(O)CHC(CF3)O* + F*", "rev-vdW-DF2": [-1.87, 0.01, 12.6, 12.6, 12.6], "r²SCAN+rVV10": [-1.89, 0.0, 12.9, 12.8, 12.8], "optB88-vdW": [-1.96, 0.0, 12.7, 12.7, 12.7], "RPBE": [-2.03, 0.06, 12.0, 12.1, 12.1], "bonds_at_the_saddle": "C–F 1.57 Å", "log10_prefactor": 12.6}, {"step": "hfac* → CF3C(O)CC(CF3)O* + H*", "rev-vdW-DF2": [0.68, 1.77, -3.5, -0.4, 1.7], "r²SCAN+rVV10": [0.75, 1.81, -3.9, -0.8, 1.4], "optB88-vdW": [0.67, 1.91, -4.9, -1.7, 0.6], "RPBE": [0.55, 1.67, -2.4, 0.5, 2.5], "bonds_at_the_saddle": "C–H 1.56 Å", "log10_prefactor": 15.1}], "C2H5*": [{"step": "C2H5* → C2H4* + H*", "values": "as above"}, {"step": "C2H5* → CH3CH* + H*", "rev-vdW-DF2": [0.54, 1.71, -4.1, -1.2, 0.8], "r²SCAN+rVV10": [0.73, 1.84, -5.5, -2.4, -0.1], "optB88-vdW": [0.44, 1.75, -4.5, -1.5, 0.6], "RPBE": [0.64, 1.8, -5.0, -1.9, 0.2], "bonds_at_the_saddle": "C–H 1.65 Å", "log10_prefactor": 13.8}, {"step": "C2H5* → CH2* + CH3*", "rev-vdW-DF2": [0.05, 2.33, -11.1, -6.8, -3.9], "r²SCAN+rVV10": [0.14, 2.35, -11.4, -7.1, -4.1], "optB88-vdW": [-0.07, 2.36, -11.5, -7.2, -4.1], "RPBE": [0.08, 2.41, -12.0, -7.6, -4.5], "bonds_at_the_saddle": "C–C 2.25 Å", "log10_prefactor": 13.6}]}, "the_precursor_alone": {"about": "One dose and purge of the precursor on the clean face at 400 °C, in rev-vdW-DF2's simulation.", "gases_given_off_less_taken_up_per_nm2": {"Cu(hfac)2(g)": -0.64}, "left_on_each_nm2": {"F*": 7.2, "O*": 0.98, "CCCHC(C)O*": 0.98, "Al*": 0.82, "Cu*": 0.29, "CC(O)CHC(C)O*": 0.22}, "one_of_its_routes": "4/5 CuAl(s) + Cu(hfac)2(g) → 1/5 Cu9Al4(s) + 2 CC(O)CHC(C)O* + 12 F*", "steps": [{"step": "Cu(hfac)2(g) → Cu(hfac)2*", "values": "as above"}, {"step": "Cu(hfac)2* → Cu(CF2C(O)CHC(CF3)O)(hfac)* + F*, with no saddle by assumption", "values": "as above"}, {"step": "Cu(CF2C(O)CHC(CF3)O)(hfac)* → Cu(hfac)* + CF2C(O)CHC(CF3)O*", "rev-vdW-DF2": [-1.1, 0.16, 10.8, 11.1, 11.4], "r²SCAN+rVV10": [-0.96, 0.19, 10.5, 10.9, 11.2], "optB88-vdW": [-1.09, 0.15, 10.9, 11.2, 11.4], "RPBE": [0.1, 11.5, 11.7, 11.9], "bonds_at_the_saddle": "Cu–C 2.85 Å", "log10_prefactor": 12.6}, {"step": "Cu(hfac)* → Cu* + hfac*", "values": "as above"}, {"step": "hfac* → CF2C(O)CHC(CF3)O* + F*", "values": "as above"}, {"step": "CF2C(O)CHC(CF3)O* → CF3C(O)CHC(CF)O* + F*", "times": "2", "note": "Its lowest proposed path had no saddle. Any further barrier is the height of a pose on that path over the lowest one.", "rev-vdW-DF2": [-1.8, 0.08, 12.2, 12.3, 12.4], "r²SCAN+rVV10": [-1.74, 0.1, 12.0, 12.1, 12.2], "optB88-vdW": [-1.96, 0.04, 12.5, 12.6, 12.6], "RPBE": [-1.72, 0.14, 11.5, 11.7, 11.9], "log10_prefactor": 13.0}, {"step": "CF3C(O)CHC(CF)O* → CF2C(O)CHC(CF)O* + F*", "times": "2", "rev-vdW-DF2": [-1.53, 0.24, 10.1, 10.5, 10.8], "r²SCAN+rVV10": [-1.55, 0.23, 10.2, 10.6, 10.9], "optB88-vdW": [-1.69, 0.21, 10.4, 10.7, 11.0], "RPBE": [-1.03, 0.4, 8.4, 9.2, 9.7], "bonds_at_the_saddle": "C–F 1.58 Å", "log10_prefactor": 12.6}, {"step": "CF2C(O)CHC(CF)O* → CC(O)CHC(CF2)O* + F*", "times": "2", "rev-vdW-DF2": [-2.48, 0.4, 8.9, 9.6, 10.2], "r²SCAN+rVV10": [-2.61, 0.4, 8.9, 9.6, 10.2], "optB88-vdW": [-2.48, 0.42, 8.6, 9.4, 10.0], "RPBE": [-2.77, 0.37, 9.2, 9.9, 10.4], "bonds_at_the_saddle": "C–F 1.72 Å", "log10_prefactor": 13.1}, {"step": "CC(O)CHC(CF2)O* → CC(O)CHC(CF)O* + F*", "times": "2", "rev-vdW-DF2": [-1.58, 0.18, 11.2, 11.5, 11.7], "r²SCAN+rVV10": [-1.69, 0.16, 11.5, 11.7, 11.9], "optB88-vdW": [-1.72, 0.12, 11.9, 12.1, 12.2], "RPBE": [-1.39, 0.28, 10.2, 10.7, 11.0], "bonds_at_the_saddle": "C–F 1.82 Å", "log10_prefactor": 13.1}, {"step": "CC(O)CHC(CF)O* → CC(O)CHC(C)O* + F*", "times": "2", "rev-vdW-DF2": [-2.13, 0.15, 12.2, 12.4, 12.6], "r²SCAN+rVV10": [-2.06, 0.29, 10.7, 11.2, 11.5], "optB88-vdW": [-2.17, 0.09, 12.8, 12.9, 13.0], "RPBE": [-2.11, 0.1, 12.8, 12.9, 13.0], "bonds_at_the_saddle": "C–F 1.93 Å", "log10_prefactor": 13.7}, {"step": "Cu* → Cu(s)", "values": "as above"}, {"step": "9/5 CuAl(s) → 1/5 Cu9Al4(s) + Al*", "times": "4/9", "reaction_energy_eV": {"rev-vdW-DF2": 0.4, "r²SCAN+rVV10": 0.63, "optB88-vdW": 0.31, "RPBE": 0.45}}, {"step": "9/4 Cu(s) + Al* → 1/4 Cu9Al4(s)", "times": "4/9", "reaction_energy_eV": {"rev-vdW-DF2": -0.84, "r²SCAN+rVV10": -1.13, "optB88-vdW": -0.69, "RPBE": -0.91}}]}, "by_thermodynamics": {"about": "Each reactant's most favourable overall reaction by itself or with the film, whatever its rate, among the calculated solids and this network's gases, by rev-vdW-DF2's free energy at 300 °C.", "Cu(hfac)2": {"reaction": "178/5 CuAl(s) + Cu(hfac)2(g) → 61/15 Cu9Al4(s) + 4/3 Al2O3(s) + 19/6 Al4C3(s) + 4 AlF3(s) + 1/2 CH4(g)", "electronic energy, and free energy at 200, 300 and 400 °C with each gas at 1 bar, in eV": {"rev-vdW-DF2": [-48.49, -46.84, -46.42, -46.05], "r²SCAN+rVV10": [-52.62, -50.97, -50.56, -50.18], "optB88-vdW": [-52.23, -50.59, -50.17, -49.8], "RPBE": [-39.83, -38.19, -37.77, -37.4]}, "agreement": "The functionals agree on the sign at 300 °C, where they differ by up to 12.79 eV, or 28% of its mean size."}, "Al(C2H5)3": {"reaction": "18/5 CuAl(s) + Al(C2H5)3(g) → 2/5 Cu9Al4(s) + 3/4 Al4C3(s) + 15/4 CH4(g)", "electronic energy, and free energy at 200, 300 and 400 °C with each gas at 1 bar, in eV": {"rev-vdW-DF2": [-2.62, -4.14, -4.41, -4.67], "r²SCAN+rVV10": [-2.96, -4.48, -4.74, -5.01], "optB88-vdW": [-2.78, -4.3, -4.57, -4.83], "RPBE": [-2.06, -3.58, -3.85, -4.11]}, "agreement": "The functionals agree on the sign at 300 °C, where they differ by up to 0.89 eV, or 20% of its mean size."}}, "decomposition_in_the_gas": {"method": "Single points in Gaussian bases in our DFT code, on PBE0-D3(BJ) structures, for the single steps that a search with the learned potential OrbMol-v2 found likeliest. Saddles have transition-state theory's rates, and bonds that break without one a ceiling, from rejoining at every collision. The rates are for 10 Pa of the vapour in 100 Pa of N2, and are forward ones alone, so less is lost where the products rejoin. Surfaces, chains and routes of several steps aren't counted, and can be far faster. Against 5 measured rates of silanes' and aluminium alkyls' eliminations at high pressure, the rates were off by a mean factor of 18.1 in ωB97M-V, 19.8 in PBE0-D3(BJ) and 86.0 in r²SCAN-D4. As free-energy barriers, in ωB97M-V, 8 differences between them of over 0.2 eV (0.68 on average) were 29% off, and 100% had the right sign. So ωB97M-V missed our pass mark (tenfold, with differences under 50% off and 85% right in sign). No transition metal's rate was checked, nor the slowing at low pressure. These rates aren't in the simulation.", "Cu(hfac)2": {"fastest_at_400_°C": "Cu(hfac)2 → Cu(hfac) + hfac", "log10 of a ceiling on the calculated channels' forward rate per second at 200, 300 and 400 °C": {"ωB97M-V": [-12.0, -6.1, -2.0], "PBE0-D3(BJ)": [-12.3, -6.5, -2.4], "r²SCAN-D4": [-9.9, -5.6, -2.3], "ωB97M(2)": [-8.6, -3.4, 0.3]}}, "Al(C2H5)3": {"fastest_at_400_°C": "Al(C2H5)3 → AlH(C2H5)2 + C2H4", "log10 of the calculated channels' forward rate per second at 200, 300 and 400 °C": {"ωB97M-V": [-1.5, 1.0, 2.8], "PBE0-D3(BJ)": [-0.8, 1.6, 3.3], "r²SCAN-D4": [0.5, 2.6, 4.2], "ωB97M(2)": [-2.0, 0.6, 2.4], "CCSD(T)": [-1.8, 0.8, 2.6]}}}}, "simulated_growth": {"about": "Simulated every 25 °C. Growth is the metal's atoms a nm² in the last cycle, and counts from 0.15. It's unlimited, as in chemical vapour deposition, if it's over 30 or if a dose of the precursor by itself still deposits over a quarter as much after 200 to 1,900 s of it, on the shared steps, which lack any traps or routes that this cycle's add. That deposit may then still be changing, by tenfold or more. What one reactant deposits otherwise is named at about that share, and etching is a net loss of the metal. Such rates assume an endless supply of gas. Self-limited growth needn't be saturated, since the cycle may clear the residues that stop a reactant by itself. A window is where growth is self-limited, the metal's share of the deposit is within 9 at.% of the film's, the precursor doesn't go on depositing with its residues, and no foreign solid is named. One is named only if it's favoured at the end of every dose (in unlimited growth, of the precursor's), among the elements and the incomplete set of compounds, nearly all binary, that were calculated. The face also has to hold over one atom a nm² of each of its foreign elements, even if only in whole ligands, so a solid may be favoured within a window too. Of several, the one that gains most for each of its atoms is named, though another may be more stable. All four functionals put every checked deposition from a halide, a carbonyl or RuO4 too far uphill, by about half of its enthalpy's mean size, so a lack of growth, or etching, may be false even where they agree.", "doubt": "As the precursor lands, a ligand already lets go of much of its hold on the metal, so its binding includes that, and its first barriers aren't those of the whole molecule. Whether a search finds such a form is partly chance, and can make similar precursors' binding differ by over 2 eV. The precursor's carbon has no sink in the model's main runs, so any that stays shuts the face, and limits the growth by assumption. A lack of deposition by the precursor alone, or a window's upper end, is therefore no sign that it's stable. In the other limit, if its carbon can also become graphite with no barrier, which may be too easy, the precursor alone still stops up to 650 °C in rev-vdW-DF2. Other residues, or fragments that don't reach bare C, can still shut the face, so that is no sign of stability either. Near or below the simulated amounts of F*, DFT's layers rebuild the face or react, so their saturation is unsure, and a real face may go on reacting.", "rev-vdW-DF2": {"outcomes": {"50 to 125 °C": "no growth of CuAl, with solid Al2O3 favoured", "150 to 575 °C": "no growth of CuAl, with solid Al2O3 favoured; the co-reactant by itself, from the clean face, goes on depositing its own metal", "600 °C": "the cycles deposit an excess of the co-reactant's metal, off the film's composition, with solid Al2O3 favoured; the co-reactant by itself, from the clean face, goes on depositing its own metal", "625 to 650 °C": "the cycles deposit an excess of the co-reactant's metal, off the film's composition, with solid C favoured; the co-reactant by itself, from the clean face, goes on depositing its own metal"}, "°C": [100, 150, 200, 250, 300, 350, 400], "Cu in a cycle": [0, 0, 0, 0, 0, 0, 0], "Al in a cycle": [0, 0, 0, 0, 0, 0, 0], "Cu from the precursor alone, with no sink for its carbon": [0, 0, 0, 0, 0, 0, 0], "Cu from the precursor alone, if its residues can form solids, and its carbon graphite, with no barrier": [0, 0, 0, 0, 0, 0, 0], "atoms from Al(C2H5)3 alone, in one dose after a long exposure of the clean face": [0, 0.3, 6.9, 86, 800, 5200, 26000], "still_changing_in_the_last_cycle": "475 to 575 °C", "C left in broken ligands by its first dose": [7.3, 7.1, 7.0, 6.6, 6.2, 6.1, 6.0], "at_400_°C_where_the_cycles_give_no_growth": {"left_on_each_nm2": {"F*": 7.2, "O*": 0.98, "CCCHC(C)O*": 0.98, "Al*": 0.82}}}, "r²SCAN+rVV10": {"outcomes": {"50 to 150 °C": "no growth of CuAl, with solid Al2O3 favoured", "175 to 300 °C": "no growth of CuAl, with solid Al2O3 favoured; the co-reactant by itself, from the clean face, goes on depositing its own metal", "325 to 500 °C": "no growth of CuAl, with solid C favoured; the co-reactant by itself, from the clean face, goes on depositing its own metal", "525 to 575 °C": "no growth of CuAl, with solid Al2O3 favoured; the co-reactant by itself, from the clean face, goes on depositing its own metal", "600 °C": "the cycles deposit an excess of the co-reactant's metal, off the film's composition, with solid Al2O3 favoured; the co-reactant by itself, from the clean face, goes on depositing its own metal", "625 to 650 °C": "the cycles deposit an excess of the co-reactant's metal, off the film's composition, with solid Al4C3 favoured; the co-reactant by itself, from the clean face, goes on depositing its own metal"}, "°C": [100, 150, 200, 250, 300, 350, 400], "Cu in a cycle": [0, 0, 0, 0, 0, 0, 0], "Al in a cycle": [0, 0, 0, 0, 0, 0, 0], "Cu from the precursor alone, with no sink for its carbon": [0.0067, 0, 0, 0, 0, 0, 0], "Cu from the precursor alone, if its residues can form solids, and its carbon graphite, with no barrier": [0.0067, 0, 0, 0, 0, 0, 0], "atoms from Al(C2H5)3 alone, in one dose after a long exposure of the clean face": [0, 0.042, 1.4, 19, 190, 1400, 7600], "still_changing_in_the_last_cycle": "500 °C", "C left in broken ligands by its first dose": [4.0, 5.7, 6.4, 6.4, 6.3, 6.2, 6.1], "at_400_°C_where_the_cycles_give_no_growth": {"left_on_each_nm2": {"F*": 7.3, "O*": 0.73, "CCCHC(C)O*": 0.73, "Al*": 0.55}}}, "optB88-vdW": {"outcomes": {"50 to 150 °C": "no growth of CuAl, with solid Al2O3 favoured", "175 to 625 °C": "no growth of CuAl, with solid Al2O3 favoured; the co-reactant by itself, from the clean face, goes on depositing its own metal", "650 °C": "the cycles deposit an excess of the co-reactant's metal, with solid Al2O3 favoured; the co-reactant by itself, from the clean face, goes on depositing its own metal"}, "°C": [100, 150, 200, 250, 300, 350, 400], "Cu in a cycle": [0, 0, 0, 0, 0, 0, 0], "Al in a cycle": [0, 0, 0, 0, 0, 0, 0], "Cu from the precursor alone, with no sink for its carbon": [0, 0, 0, 0, 0, 0, 0], "Cu from the precursor alone, if its residues can form solids, and its carbon graphite, with no barrier": [0, 0, 0, 0, 0, 0, 0.0059], "atoms from Al(C2H5)3 alone, in one dose after a long exposure of the clean face": [0, 0.095, 2.9, 35, 340, 2400, 13000], "still_changing_in_the_last_cycle": "550 and 600 to 625 °C", "C left in broken ligands by its first dose": [7.7, 7.5, 7.0, 6.2, 5.9, 5.9, 5.9], "at_400_°C_where_the_cycles_give_no_growth": {"left_on_each_nm2": {"F*": 7.1, "O*": 1.2, "CCCHC(C)O*": 1.2, "Al*": 1.1}}}, "RPBE": {"outcomes": {"50 to 150 °C": "no growth of CuAl, with solid Al2O3 favoured", "175 to 200 °C": "no growth of CuAl, with solid C favoured", "225 to 450 °C": "no growth of CuAl, with solid Al2O3 favoured; the co-reactant by itself, from the clean face, goes on depositing its own metal", "475 °C": "no growth of CuAl, with solid C favoured; the co-reactant by itself, from the clean face, goes on depositing its own metal", "500 to 600 °C": "no growth of CuAl, with solid Al2O3 favoured; the co-reactant by itself, from the clean face, goes on depositing its own metal", "625 °C": "the cycles deposit an excess of the co-reactant's metal, with solid C favoured; the co-reactant by itself, from the clean face, goes on depositing its own metal", "650 °C": "the cycles deposit an excess of the co-reactant's metal, with solid Al2O3 favoured; the co-reactant by itself, from the clean face, goes on depositing its own metal"}, "°C": [100, 150, 200, 250, 300, 350, 400], "Cu in a cycle": [0, 0, 0, 0, 0, 0, 0], "Al in a cycle": [0, 0, 0, 0, 0, 0, 0], "Cu from the precursor alone, with no sink for its carbon": [0, 0, 0, 0, 0, 0, 0], "Cu from the precursor alone, if its residues can form solids, and its carbon graphite, with no barrier": [0, 0, 0, 0, 0, 0, 0], "atoms from Al(C2H5)3 alone, in one dose after a long exposure of the clean face": [0, 0, 0.043, 0.72, 5.8, 44, 76], "still_changing_in_the_last_cycle": "600 to 650 °C", "C left in broken ligands by its first dose": [7.6, 7.0, 6.2, 5.4, 5.0, 5.0, 5.0], "at_400_°C_where_the_cycles_give_no_growth": {"left_on_each_nm2": {"F*": 6.0, "O*": 1.0, "CCCHC(C)O*": 0.97, "Al*": 0.77}, "most_limiting_step": "The face is still slowly filling with C and O, of which the doses remove less than they bring."}}, "rev-vdW-DF2, if every adsorbate crowds every other": {"50 to 175 °C": "no growth of CuAl, with solid Al2O3 favoured", "200 to 650 °C": "no growth of CuAl, with solid Al2O3 favoured; the co-reactant by itself, from the clean face, goes on depositing its own metal"}}, "one_simulated_cycle": {"about": "Cycle 100 of rev-vdW-DF2's simulation at 400 °C, on each nm². Only the largest amounts are given.", "doses": [{"dose": "Cu(hfac)2", "gases_given_off_less_taken_up": {}, "left_after_its_purge": {"F*": 7.2, "O*": 0.98, "CCCHC(C)O*": 0.98, "Al*": 0.82, "Cu*": 0.29, "CC(O)CHC(C)O*": 0.22}, "change_in_solids": {}}, {"dose": "Al(C2H5)3", "gases_given_off_less_taken_up": {}, "left_after_its_purge": {"F*": 7.2, "O*": 0.98, "CCCHC(C)O*": 0.98, "Al*": 0.82, "Cu*": 0.29, "CC(O)CHC(C)O*": 0.22}, "change_in_solids": {}}]}, "simulated_window_up_to_400_°C": {"rev-vdW-DF2": "none", "r²SCAN+rVV10": "none", "optB88-vdW": "none", "RPBE": "none", "agreement": "No functional has one.", "rev-vdW-DF2, if every adsorbate crowds every other": "none"}}